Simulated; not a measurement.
{"formula": "La6Cu6O17", "space_group": "P312", "property": "lattice thermal conductivity", "of": {"temperature_K": 600}, "method": {"name": "the phonons' Boltzmann equation with three-phonon, four-phonon and isotope scattering but none by electrons, and wave-like tunnelling between branches, on forces from r²SCAN", "program": "The DFT code, phono3py 4.13 and FourPhonon 1.3, with our own scripts for the force constants", "known_error": "In our tests near 300 K, some in PBEsol, crystals that were too anharmonic for this method or had imaginary modes came out at 0.3 to 4 times the measured value."}, "notes": ["The crystal is taken as perfectly ordered, and any mixing of its elements on one kind of site, as in a solid solution, would usually lower the conductivity, and greatly if their masses differ widely.", "In r²SCAN the crystal has no gap, or one of under 0.1 eV. Heat that electrons carry, which is most of a good metal's, is left out, and so is their scattering of phonons. In our test, InAs, InSb and black phosphorus, whose calculated gaps are under 0.1 eV, came within 13% of their measured conductivities. Cu, TiC and θ-TaN came within 15% of the lattice's part in published calculations that have that scattering, but W was 4 times as high. Al was about 2 to 3.5 times as high as published even without it. TiN, HfN, TaC and NbC, which were checked for their high values, were 4 to 9 times as high as published lattice parts.", "An element's sites are numbered in the order in which the structure lists them.", "The supercells' electrons are smeared by 0.2 eV, which weakens any anomaly that comes from the Fermi surface.", "Wavevectors q are in the reciprocal axes of the conventional cell."], "caution": "Some of these results are doubtful; see the notes after them.", "structure": {"cell": {"a": 6.682, "c": 10.476}, "sites": [["La", "2g", 0, 0, 0.2058], ["La", "2h", "1/3", "2/3", 0.2547], ["La", "2i", "2/3", "1/3", 0.2768], ["Cu", "3j", 0.503, 0.497, 0], ["Cu", "3k", 0.1613, 0.8387, 0.5], ["O", "1a", 0, 0, 0], ["O", "1b", 0, 0, 0.5], ["O", "1c", "1/3", "2/3", 0], ["O", "1d", "1/3", "2/3", 0.5], ["O", "1e", "2/3", "1/3", 0], ["O", "6l", 0.0042, 0.3213, 0.3557], ["O", "6l", 0.3767, 0.0108, 0.8442]], "relaxed_in": "r²SCAN", "starting_structure": "a calculated one from the Alexandria database"}, "values": {"conductivity_W_per_m_K": null}, "ground_state": {"method": "r²SCAN", "program": "dft", "energy_above_hull_meV_per_atom": 81, "magnetic_order": "none"}, "notes_on_the_results": {"notes": ["The conductivity isn't settled, since at 600 K the calculated widths of its phonons are on average 9.8% of their frequencies, and we trust this perturbation theory only up to 8%. Without four-phonon scattering, whose calculated rates are unsure once they are so high, the mean width would be 5.9%. The fitted force constants give no imaginary phonon.", "The solution itself came to 1.12 W/(m K), as a mean over directions. That and the figures below may be far off, and count as no values. In our tests, crystals that were too anharmonic mostly came out at 0.4 to 0.9 times their measured conductivities, but CuI at 4 times. The force constants were fitted to the forces in 50 randomly displaced supercells, without the long-range forces of Born charges, which need a gap.", "By direction, the solution came to 1.11 W/(m K) in the plane of a and b, and 1.14 along c.", "The heat capacity is 2.81 MJ/(m³ K). In displacements as large as classical thermal motion's, the cubic forces are 23% of the harmonic ones. The strongest bonds set that figure, which says little of a loosely held atom. Over all the modes, most of which carry little heat, the phonons' widths are on average 9.8% of their frequencies, and would be 5.9% without four-phonon scattering. Four-phonon collisions make 23% of the scattering of those that carry the heat.", "Half of the heat is carried by phonons below 39 cm⁻¹, and nine tenths below 192, in a spectrum that reaches 669. Half is carried by free paths of over 19 nm, in modes that hold 0.18% of the heat capacity. Half is carried by phonons that are faster than 2.7 km/s, and half by those that live longer than 4.4 ps. These medians follow whichever modes still carry the heat, so more scattering can raise them.", "By frequency, in steps of 50 cm⁻¹ from zero, the shares of the heat are 66, 12, 10, 3, 2, 1, 1 and 1%, with 5% above 400. By branch, counted from the lowest at each wavevector, the first 6 carry 21, 32, 19, 3, 1 and 0%, and the other 81 together 23%.", "These are the 8 modes with the largest shares of the heat on this mesh of 245 wavevectors, each with its number of equivalent wavevectors, its frequency, speed and lifetime, and their joint share: branch 2 at q = (1/7, 0, 0), ×6, 26 cm⁻¹, 3.0 km/s, 14 ps, 10.9%; branch 3 at q = (1/7, 0, 0), ×6, 46 cm⁻¹, 5.3 km/s, 4.5 ps, 10.8%; branch 2 at q = (1/7, 0, 1/5), ×12, 30 cm⁻¹, 2.8 km/s, 8.4 ps, 9.3%; branch 1 at q = (1/7, 0, 0), ×6, 21 cm⁻¹, 2.5 km/s, 14 ps, 7.2%; branch 1 at q = (1/7, 0, 1/5), ×12, 29 cm⁻¹, 2.8 km/s, 6.6 ps, 6.9%; branch 2 at q = (0, 0, 1/5), ×2, 20 cm⁻¹, 3.2 km/s, 22 ps, 5.0%; branch 1 at q = (0, 0, 1/5), ×2, 20 cm⁻¹, 2.9 km/s, 22 ps, 4.3%; branch 3 at q = (0, 0, 1/5), ×2, 35 cm⁻¹, 5.4 km/s, 5.8 ps, 3.8%. The modes nearest Γ also stand for the longer waves that the mesh misses, so their shares, and those of the lowest frequencies, depend on the mesh. The four-phonon rates are sampled at random, so the lifetime and share of a mode that is scattered mostly that way can be far off.", "It would be 23% higher without four-phonon scattering, the same with one isotope of each element, and the same by relaxation times. Tunnelling between modes gives 49% of it, or 0.55 W/(m K), which is left out of the shares of the heat above. Our own correction for the longest sound waves, which phono3py's mesh samples poorly, gives 11% of the conductivity. In grains of 100 nm, whose walls scatter every phonon, it is 1.01 W/(m K), or 90% as much. That includes 0.55 W/(m K) of tunnelling, which was calculated again with the walls' scattering added to the modes' widths. Of the heat in those grains, tunnelling aside, half is carried below 46 cm⁻¹ and nine tenths below 235, and the lowest three branches carry 66%. Tunnelling isn't calculated again for the mean values without four-phonon scattering and with one isotope of each element, but is held at 0.55 W/(m K).", "By the fitted force constants, the lowest optical mode at Γ is 54 cm⁻¹, moving the atoms mostly along c, with 77% of its kinetic energy on La (60% on La3 and 10% on La1) and 18% on O; and the lowest mode of the waves that double the cell, at A, is 44 cm⁻¹, moving the atoms mostly perpendicular to c, with 65% of its kinetic energy on La (24% on La1 and 21% on La2), 19% on Cu (17% on Cu1) and 16% on O. A mode can be low because its atoms are heavy, so these shares needn't show which atom is held most loosely.", "At 600 K its phonons are strongly damped. Heat then also shifts their frequencies, which is left out, and can change the value by a third or more.", "A separate calculation of its harmonic spectrum, by frozen waves, found no imaginary mode at its own wavevectors.", "The remaining notes are on the crystal's structure and ground state.", "Another structure of this formula, one from the Materials Project in space group C2/m, lies 12 meV per atom below the crystal.", "By the formula's charges, there are holes on its Cu or its anions, which r²SCAN may spread too far. So the real crystal may have moments or a gap, as most other salts with such holes do in our calculations."]}, "run_times": {"this_property": ["Drawing of randomly displaced supercells: 2 s on 4 vCPUs (AMD EPYC).", "r²SCAN single point, 54 runs: from 27 s (87 atoms, 16 k-points) to 8.2 min (145 atoms, 40 k-points) on 16 vCPUs, summing to 1.8 h.", "phono3py and FourPhonon, phonon Boltzmann transport with three-phonon scattering and randomly sampled four-phonon processes, after a fit of force constants to given forces (29 atoms, 245 three-phonon q-points): 6.1 min on 16 vCPUs (AMD EPYC).", "Together these used 31 vCPU-hours."]}}